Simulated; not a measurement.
{"formula": "CaMnIrP2", "space_group": "I-4m2", "property": "Mössbauer parameters", "of": {"nucleus": "193Ir"}, "method": {"name": "r²SCAN", "program": "dft", "known_error": "These runs use the DFT code's usual PAW data, as the ground state did."}, "notes": ["The hyperfine field rests on the calculated magnetic order, leaves out its orbital and dipolar parts, which can be as large, and isn't given as a value. It has hardly been tested at this nucleus, and may be several times off.", "Spin–orbit coupling is left out, which can move the gradients at and beside Ir. In our tests it moved some heavy elements' by next to nothing, and Bi's in Bi₂Se₃ by over half.", "The gradients are those of the magnetic state, whose order, uneven filling of the orbitals or slight distortion can give a site a gradient or an asymmetry that the structure's symmetry forbids.", "The remaining notes are on the crystal's structure and ground state.", "r²SCAN can give a metal moments that are too large, or that the real one lacks, and can choose the wrong order."], "values": {"sites": {"Ir": {"isomer_shift_mm_per_s": -0.64, "quadrupole_splitting_mm_per_s": 1.17, "Vzz_1e21_V_per_m2": 7.61, "asymmetry": 0.08, "Vzz_axis": "along c", "contact_hyperfine_field_T": null}}}, "structure": {"cell": {"a": 4.026, "c": 9.843}, "sites": [["Ca", "2a", 0, 0, 0], ["Mn", "2c", 0, 0.5, 0.25], ["Ir", "2d", 0, 0.5, 0.75], ["P", "4e", 0, 0, 0.38]], "relaxed_in": "r²SCAN", "starting_structure": "a calculated one from the Alexandria database"}, "ground_state": {"method": "r²SCAN", "program": "dft", "energy_above_hull_meV_per_atom": 122, "magnetic_order": "antiferromagnetic"}, "notes_on_the_results": {"notes": ["The parameters are for atoms at rest. Velocities are for the γ ray of 73 keV. The splitting has the sign of eQVzz, for the ground level's tabulated quadrupole moment Q of +751 mb (Stone, IAEA, INDC(NDS)-0833, 2021).", "At Ir the calculation gives a contact hyperfine field of size 8.2 T.", "By Löwdin's projections in the DFT code, Ir's d orbitals hold 8.21 electrons, and dxy + dx²−y² − (dxz + dyz)/2 − dz² is −0.01, with z along the axis of Vzz. These counts move charge from anions to cations, so they compare only between sites with like neighbours, and to about 0.03 electron. A positive imbalance makes Vzz more positive, but uneven p orbitals, which aren't counted, often outweigh it.", "The isomer shift is against Ir metal, from the density at the nucleus by a straight line that is fitted to the measured shifts of 7 sites. So few sites make the known error itself unsure, and five of them are complex ions, which we calculated in salts of our own choice."]}, "run_times": {"this_property": ["r²SCAN single point with electric field gradients (10 atoms, 2,400 k-points, spin-polarised): 1.9 min on 16 vCPUs (Intel Xeon).", "r²SCAN single point with electric field gradients on a coarser k-mesh as a check (10 atoms, 11×11×11 k-mesh, spin-polarised): 52 s on 16 vCPUs (Intel Xeon).", "r²SCAN single point (10 atoms, 576 k-points, spin-polarised): 51 s on 16 vCPUs (AMD EPYC).", "Together these used 58 vCPU-minutes."]}}